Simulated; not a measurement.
{"formula": "CaGa2As2", "space_group": "P6_3/mmc", "property": "point defect", "of": {"defect": "As vacancy"}, "method": {"name": "DD-RSH-CAM supercell at one k-point, with the atoms held where r²SCAN left them after a search in PBEsol, and corrected for its size", "program": "VASP 6.6.1, with our DFT code for the band gap and the permittivities, and pydefect 0.10.1 for the correction"}, "notes": ["Charges from +3 to −3 were calculated, in a supercell of 70 atoms whose images lie 10.5 Å apart. There, at one mean-value k-point, away from Γ, VASP relaxed 17 defect structures with PBEsol, and then, with r²SCAN, the best at each charge that the defect held. A relaxation stops, often at its first step in the second functional, once it is predicted to gain under 4 meV more in the first or 8 meV in the second, and that gain is counted. One that runs out of steps may have up to 50 meV left. The size correction (after Kumagai and Oba) uses a static permittivity of 16 to 20 by axis, from our DFT code's perturbation theory with r²SCAN. That functional gives this crystal a direct gap of only 0.44 eV, so the permittivity is a rough one, from a coarse k-mesh that avoids the points of high symmetry."], "caution": "Some of these results are doubtful; see the notes after them.", "values": {"host_band_gap_eV": 0.49}, "structure": {"cell": {"a": 3.975, "c": 16.729}, "sites": [["Ca", "2a", 0, 0, 0], ["Ga", "4f", "1/3", "2/3", 0.1769], ["As", "4f", "1/3", "2/3", 0.6153]], "relaxed_in": "r²SCAN", "starting_structure": "a guess, made by putting other elements into another crystal's structure, and relaxing or resizing it with learned potentials"}, "ground_state": {"method": "r²SCAN", "program": "our DFT code", "energy_above_hull_meV_per_atom": 0, "magnetic_order": "none"}, "notes_on_the_results": {"notes": ["Those differ slightly, which adds to the error of any difference between the runs, and can by itself fail a check.", "VASP then ran DD-RSH-CAM on three of the defect's structures and on the perfect cell, with the atoms held. Those are the states that were stable in r²SCAN or might become so, and the hybrid hasn't tested any other charge. The valence-band top is the perfect cell's highest level, moved by r²SCAN's step from its k-point to the true top, and the gap of 0.5 eV is DD-RSH-CAM's by our DFT code. DD-RSH-CAM's share of exact exchange falls from 100% at short range to 8% at long range, which is the inverse of the crystal's electronic permittivity, and is half way between at 0.4 Å.", "As the Fermi level rises through the gap, the defect's charge seems to go from 0 to −1, then −3. (0/−1) isn't settled: at a charge of 0, not every starting structure settled in the search for a distortion that traps its hole. (−1/−3) isn't settled: at a charge of −2, its hole might trap itself in so polar a crystal, and no distortion that would trap it was calculated. Whatever that state's energy, the charges −1 and −3 cross 0.47 eV above the valence-band top and 0.02 eV below the conduction-band bottom. The charge of −1 may not be stable at all, since the state at a charge of −2 may lie lower. It isn't known whether the defect can turn positive.", "Counting from the valence-band top, the study from r²SCAN's energies, in HSE06's gap of 0.5 eV, has (0/−1) not settled; (−1/−3) unsettled at 0.32 eV. Not all of that study's levels are settled.", "At a charge of −1, its 3 nearest Ga (at first 2.52 Å away) move about 0.45 Å inwards, and its 3 nearest Ca (at first 3.00 Å away) move by under 0.05 Å on average. At a charge of −3, its 3 nearest Ga (at first 2.52 Å away) move about 0.6 Å inwards, and its 3 nearest Ca (at first 3.00 Å away) move about 0.1 Å inwards.", "These further numbers aren't settled. By DD-RSH-CAM's own states, at 0, −1 and −3, (0/−1) lies 0.14 eV inside the valence band.", "The remaining notes are on the crystal's structure and ground state.", "In r²SCAN, a gap as narrow as this crystal's is often half the real one, or less."], "on_the_method": {"known_error": "This sort of defect wasn't checked systematically, but donors' levels deeper than 0.1 eV were 0.4 eV from measured ones on average, and anion vacancies' 0.2 eV."}}, "run_times": {"this_property": ["Our DFT code, r²SCAN DFPT permittivity and Born charges with their ground state (10 atoms, 300 k-points, further k-points of its own for the field's response): 73 s on 16 vCPUs (Intel Xeon).", "Our DFT code, RPA@r²SCAN dielectric matrix at one q-point with its ground state (10 atoms, 4 k-points, 955 empty bands, 150 eV screening cutoff): 21 s on 16 vCPUs (Intel Xeon).", "Our DFT code, DD-RSH-CAM single point (10 atoms, 98 k-points): 86 s on 16 vCPUs (Intel Xeon).", "Our DFT code, DD-RSH-CAM's screened stand-in single point with band energies, 2 runs (10 atoms, 98 k-points): 65 s (bands at 1 k-point) and 1.8 min (bands at 3 k-points) on 16 vCPUs (Intel Xeon).", "Our DFT code, r²SCAN single point (10 atoms, 72 k-points): 11 s on 4 vCPUs (Intel Xeon).", "Our DFT code, HSE06 single point with band energies, 2 runs (10 atoms, 98 k-points): 47 s (bands at 1 k-point) and 58 s (bands at 3 k-points) on 16 vCPUs (AMD EPYC).", "Our DFT code, r²SCAN single point with band energies (10 atoms, 128 k-points, bands at 4 k-points): 11 s on 4 vCPUs (Intel Xeon).", "Our DFT code, r²SCAN DFPT permittivity and Born charges with their ground state (10 atoms, 72 k-points): 87 s on 16 vCPUs (AMD EPYC).", "Our DFT code, r²SCAN DFPT Γ-point phonons with their ground state (10 atoms, 72 k-points): 12 min on 16 vCPUs (Intel Xeon).", "pydefect, finite-size charge corrections, 23 runs: 2 to 4 s each on 4 vCPUs, summing to 56 s.", "Its runs, timed or not, include those on the perfect crystal, and the semilocal search for the defect's structures."]}}